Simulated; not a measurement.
{"formula": "YbO(OH)", "space_group": "P2_1/m", "property": "effective masses", "method": {"name": "r²SCAN without spin–orbit coupling or phonons, as the bare bands' conductivity masses, averaged over each edge's carriers at 300 K", "program": "The DFT code and BoltzTraP2 26.3.1"}, "notes": ["A carrier's mass is the harmonic mean over directions.", "The distance to the next band is the least at one k-point, among the states within 0.1 eV of the edge.", "Spin–orbit coupling on its heavy atoms can change the masses markedly.", "The moments are held in their order, which a real crystal may have lost at 300 K. Another order, even of nearly the same energy, can halve or double a heavy mass.", "Values are capped at 50 mₑ. A heavier mass is only rough, and the interpolation's noise can make it far too light.", "The remaining notes are on the crystal's structure and ground state.", "r²SCAN binds trivalent Yb too weakly, by about 0.6 eV for each Yb atom beyond its usual error, and divalent YbCl₂ by 0.4, in our tests against measurement. It also puts Yb's filled 4f levels too high, which narrows the gap of a compound of divalent Yb or closes it.", "Beside the open 4f shell of trivalent Ce, Eu or Yb, the gap in r²SCAN usually opens at the 4f levels, and was 4 to 8 times too narrow in our tests on five oxides.", "With spin–orbit coupling a gap in r²SCAN is usually too narrow, so it needn't be nearer the real one than the gap without.", "r²SCAN can choose the wrong magnetic order, or give one to a crystal that really has none."], "caution": "Some of these results are doubtful; see the notes after them.", "structure": {"cell": {"a": 4.26, "b": 3.563, "c": 5.839, "beta": 109.07}, "sites": [["Yb", "2e", 0.1696, 0.25, 0.3116], ["O", "2e", 0.7335, 0.25, 0.4453], ["O", "2e", 0.7512, 0.25, 0.9365], ["H", "2e", 0.5186, 0.25, 0.9188]], "relaxed_in": "r²SCAN", "starting_structure": "a calculated one from the Materials Project"}, "values": {"electron_mass_mₑ": 23, "electron_masses_by_direction_mₑ": {"along a": 11, "along b": 28, "normal to the ab plane": "over 50"}, "electron_density_of_states_mass_mₑ": 21, "effective_density_of_conduction_states_at_300_K_per_cm3": 2.3e+21, "distance_to_the_next_conduction_band_of_its_spin_eV": 0.0, "hole_mass_mₑ": 4.3, "hole_masses_by_direction_mₑ": {"along a": 2.5, "along b": 3.5, "normal to the ab plane": "over 50"}, "hole_density_of_states_mass_mₑ": 6.6, "effective_density_of_valence_states_at_300_K_per_cm3": 4.3e+20, "distance_to_the_next_valence_band_of_its_spin_eV": 0.0}, "ground_state": {"method": "r²SCAN", "program": "dft", "energy_above_hull_meV_per_atom": 0, "magnetic_order": "antiferromagnetic", "kind_of_order_is_decided_in_this_method": false}, "notes_on_the_results": {"notes": ["Electrons: 10.6 mₑ along a, 28.3 along b and 1000 normal to the ab plane, with a harmonic mean of 22.9. Their density-of-states mass, with all bands and valleys, is 20.6 mₑ. At the edge's own wavevector, the next band of its spin lies 0.07 eV higher. Among the states within 0.1 eV of the edge, that vertical distance falls to zero.", "Holes: 2.47 mₑ along a, 3.48 along b and 1900 normal to the ab plane, with a harmonic mean of 4.33. Their density-of-states mass, with all bands and valleys, is 6.60 mₑ. At the edge's own wavevector, the next band of its spin lies 0.02 eV lower. Among the states within 0.1 eV of the edge, that vertical distance falls to zero.", "The gap of these bands, 0.70 eV, is well under HSE06's, 4.60, so their edges may be other states than the real ones, or have other shapes.", "The magnetic cell is twice as large as the crystal's primitive cell. That folds the bands, so the next band can be the same one, brought from another wavevector.", "The remaining notes are on the crystal's structure and ground state.", "Learned potentials relaxed some other structures of this formula and put them higher, and DFT didn't calculate them, so one may still be lower.", "The magnetic order is undecided, since the lowest states are too close to rank with confidence."], "on_the_method": {"known_error": "We have no test on magnets or on bands as narrow as its electrons' and holes', whose masses depend strongly on the functional, and whose real carriers often hop as small polarons."}}, "run_times": {"this_property": ["r²SCAN single point with band energies, 6 runs (16 atoms, 252 k-points, spin-polarised): from 47 s (bands at 88 k-points) to 67 s (bands at 320 k-points) on 16 vCPUs (AMD EPYC), summing to 5.8 min.", "BoltzTraP2, band interpolation and Boltzmann transport (16 atoms, 14 bands, 442 irreducible k-points): 17 s on 4 vCPUs (AMD EPYC).", "Together these used 93 vCPU-minutes."]}}